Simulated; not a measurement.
{"formula": "As2Se2S", "space_group": "C2/m", "property": "large polarons", "method": {"name": "r²SCAN+rVV10, by Fröhlich's model and Feynman's solution of it, from the band masses, the Born charges and the vibrations at Γ, with the response to a field in r²SCAN", "program": "dft", "known_error": "In our tests on six simple semiconductors and halides, the electrons' coupling lay within 20% of the value that follows from measurements in five (listed by Devreese, arXiv:cond-mat/0004497) and was half of it in CuCl (whose measured phonon we took from memory), and holes, edges of d or f bands and compounds of Pb, Bi or Po weren't tested."}, "notes": ["Spin–orbit coupling is left out. Where an edge is made of the levels of As or Se, other than s levels, it can change that carrier's mass severalfold, and the other values change with the mass.", "Masses are in electron masses, at the polar phonons' energy from each band edge, and α is the Fröhlich coupling. The model leaves out short-range forces, which can trap a carrier whatever its α.", "Here k is in the reciprocal vectors of the cell that is given."], "caution": "Some of these results are doubtful; see the notes after them.", "values": {"electron_frohlich_coupling": 0.519, "electron_polaron_binding_meV": 12, "electron_polaron_mass_m_e": 0.22, "hole_frohlich_coupling": 1.02, "hole_polaron_binding_meV": 24, "hole_polaron_mass_m_e": 0.98, "mean_longitudinal_polar_phonon_meV": 23}, "structure": {"cell": {"a": 20.328, "b": 3.684, "c": 6.697, "beta": 108.7}, "sites": [["As", "4i", 0.1452, 0, 0.3189], ["As", "4i", 0.3272, 0, 0.1258], ["Se", "4i", 0.0879, 0, 0.9375], ["Se", "4i", 0.4243, 0, 0.597], ["S", "4i", 0.2545, 0, 0.7811]], "relaxed_in": "r²SCAN+rVV10", "starting_structure": "a calculated one from the Alexandria database"}, "ground_state": {"method": "r²SCAN+rVV10", "program": "dft", "energy_above_hull_meV_per_atom": 39, "magnetic_order": "none"}, "notes_on_the_results": {"notes": ["ε∞ is 13.91 and ε₀ is 44.0, and 1/ε∞ − 1/ε₀, as a mean over directions, is 0.0440. The longitudinal polar modes that screen most lie between 13 and 33 meV.", "Electrons, at Γ: the conductivity mass is 0.20, and α uses ⟨√m⟩² = 0.23. Summed over the polar modes, α is 0.52, and with a mean phonon of 23 meV the length √(ħ/2mω) is 26.8 Å. The polaron is bound by 12.0 meV, and its mass is 0.22. With the band's anisotropy, the coupling is taken to add to the polaron's mass as α = 0.63 would in a round band. By direction and band, the masses run from about 0.11 to 0.74 or more, so one mass stands for them only roughly.", "Holes, at a point near k = (0, 0.03, 0): the conductivity mass is 0.81, and α uses ⟨√m⟩² = 0.87. Summed over the polar modes, α is 1.02, and with a mean phonon of 23 meV the length √(ħ/2mω) is 13.7 Å. The polaron is bound by 24.1 meV, and its mass is 0.98. By direction and band, the masses run from about 0.50 to 1.5 or more, so one mass stands for them only roughly. Another valley at a point near k = (0.51, 0, 0.29), 0.06 eV further from the gap, is left out.", "With so narrow a calculated gap, ε∞ and a light band's mass can be far off, and the polarons' values with them.", "The remaining notes are on the crystal's structure and ground state.", "The crystal's relaxation moved far from the starting structure.", "Another structure of this formula, one from our own calculations in space group P1, whose strongest bonds, judged by their lengths, form layers, lies 38 meV per atom below the crystal.", "At its size, the gap in r²SCAN+rVV10 is typically 20 to 40% too narrow, by our tests, and can be under half the real one."]}, "run_times": {"this_property": ["r²SCAN+rVV10 finite-difference Γ-point phonons with their ground state (10 atoms, 135 k-points): 2.5 min on 16 vCPUs (AMD EPYC).", "r²SCAN DFPT permittivity and Born charges with their ground state (10 atoms, 135 k-points, 600-point k-mesh for the density and further k-points of its own for the field's response): 2.6 min on 16 vCPUs (AMD EPYC).", "r²SCAN+rVV10 single point with band energies, 5 runs (10 atoms, 135 k-points): from 6 s (bands at 19 k-points) to 14 s (bands at 197 k-points) on 16 vCPUs (AMD EPYC), summing to 44 s.", "r²SCAN+rVV10 single point with band energies (10 atoms, 135 k-points, bands at 6 k-points): 20 s on 4 vCPUs (AMD EPYC).", "Together these used 95 vCPU-minutes."]}}